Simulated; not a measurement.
{"formula": "Cr8Co", "space_group": "I4/mmm", "property": "plasma frequency and Fermi velocity", "method": {"name": "r²SCAN", "program": "The DFT code and BoltzTraP2 26.3.1", "known_error": "In our tests on 28 metals, its plasma frequencies missed the measured ones by 13% in the median and were mostly too high, most of all in the magnets Fe and FeSn, at 1.7 and 2.6 times the measured."}, "notes": ["BoltzTraP2 interpolated the bands from 1548 irreducible k-points. The sums over the Fermi surface are at 300 K, without spin–orbit coupling. The plasma frequency is Drude's, unscreened. All electrons are taken to have one mean free path λ, which isn't calculated. Correlations that make electrons heavier are left out.", "These are the figures of the magnetic order that is given, and can change much with that order.", "The remaining notes are on the crystal's structure and ground state.", "r²SCAN puts the magnetic metals Cr, Fe and Co too low in energy beside many of their compounds, so one that has been made can seem unstable, most of all where that element is among its competing phases.", "r²SCAN can give a metal moments that are too large, or that the real one lacks, and can choose the wrong order."], "values": {"plasma_frequency_eV": 2.78, "rms_fermi_velocity_1e5_m_per_s": 2.6, "resistivity_times_mean_free_path_1e-16_ohm_m2": 20.2, "lowest_plasma_frequency_eV": 2.74, "highest_plasma_frequency_eV": 2.87, "resistivity_times_mean_free_path_along_best_axis_1e-16_ohm_m2": 18.7, "resistivity_times_mean_free_path_along_worst_axis_1e-16_ohm_m2": 21.1}, "structure": {"cell": {"a": 8.771, "c": 2.952}, "sites": [["Cr", "8h", 0.335, 0.335, 0], ["Cr", "8i", 0.3314, 0, 0], ["Co", "2a", 0, 0, 0]], "relaxed_in": "r²SCAN", "starting_structure": "a calculated one from the Alexandria database"}, "ground_state": {"method": "r²SCAN", "program": "dft", "energy_above_hull_meV_per_atom": 72, "magnetic_order": "antiferromagnetic"}, "notes_on_the_results": {"notes": ["The plasma frequency is 2.74 eV in the ab plane and 2.87 along c, with a root mean square of 2.78. On their own k-mesh, these sums have 0.55 states per eV and atom at the Fermi level.", "The resistivity times λ is 21.1 × 10⁻¹⁶ Ω m² in the ab plane and 18.7 along c, with a harmonic mean of 20.2."]}, "run_times": {"this_property": ["r²SCAN single point with band energies, 14 runs (18 atoms, 384 k-points, spin-polarised): from 16 s (bands at 50 k-points) to 3.9 min (bands at 320 k-points) on 16 vCPUs, summing to 18 min.", "BoltzTraP2, band interpolation and Boltzmann transport, 5 runs (18 atoms, 18 bands): from 6 s (50 irreducible k-points) to 33 s (1,548 irreducible k-points) on 4 vCPUs (AMD EPYC), summing to 66 s.", "Together these used 5.0 vCPU-hours."]}}